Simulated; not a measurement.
{"formula": "RbLiPaSe3", "space_group": "Cmcm", "property": "relaxed structure and formation energy", "method": {"name": "r²SCAN+rVV10", "program": "dft", "known_error": "On compounds of Pa to Cm in our tests, with or without rVV10, it missed over 50 measured formation enthalpies by 0.07 to 0.08 eV per atom and 147 volumes by 2.2% on average. Its competing phases and elements may have used any of our builds. Put on one zero, their energies agreed within 0.13 meV per atom in nine of ten, but about one magnetic run in fifty ended in another state."}, "notes": ["A learned potential took the relaxation's first steps, and DFT finished it. No distortion of lower symmetry was looked for, except any that an order of spins or orbitals brings, so the crystal may be unstable against one.", "The values with spin–orbit coupling rest on a further run, with no atom moved and the spins started along c. All the others leave it out. With Pa to Cm we haven't tested the coupling's effect on the formation energy against measurement, and it can differ much between functionals and between programs.", "The hull is built from a list of measured and predicted phases of these elements, in the same method. Most of those were relaxed by a learned potential and then loosely by DFT, which in a few left the potential's cell as it was.", "In our tests the cohesive energies of Th to Cm missed by up to 1 eV per atom.", "A label such as Se1 counts that element's sites, in the structure's order.", "The formation energy is relative to bcc Rb, bcc Li, tetragonal Pa and trigonal Se.", "Our list of phases has no other structure of this formula, so none was compared.", "Few compounds of Pa have been made, so a missing competing phase is likelier than usual.", "A partly filled 5f shell has several states in r²SCAN, and a calculation can end in one that is up to 0.1 eV per atom above the lowest, with another gap and another ranking of the magnetic orders.", "The moments on protactinium are the spins alone, without the orbital moment, which opposes the spin and is usually as large or larger. The real moments on protactinium, and their order, may be quite different, or they may vanish.", "Protactinium has no stable isotope, so this crystal is radioactive.", "Its gap is called direct or indirect in the zone of the magnetic cell, which is twice as large as the crystal's primitive cell and folds its bands. r²SCAN puts the filled 5f levels of protactinium too high and the empty ones too low, so the real gap may be much wider than r²SCAN's.", "With spin–orbit coupling a gap in r²SCAN+rVV10 is usually too narrow, so it needn't be nearer the real one than the gap without.", "r²SCAN+rVV10 can choose the wrong magnetic order, or give one to a crystal that really has none."], "caution": "Some of these results are doubtful; see the notes after them.", "values": {"formation_energy_eV_per_atom": -1.624, "energy_above_hull_meV_per_atom": 0, "cohesive_energy_eV_per_atom": 4.53, "band_gap_eV": 0.87, "gap_is_direct": true, "least_direct_gap_eV": 0.87, "density_g_per_cm3": 5.42, "volume_Å3_per_atom": 28.59, "magnetic_order": "antiferromagnetic", "kind_of_order_is_decided_in_this_method": true, "net_moment_μB_per_formula_unit": 0.0, "formation_energy_with_spin_orbit_eV_per_atom": -1.621, "band_gap_with_spin_orbit_eV": 0.72, "dimensions_of_bonding": 3, "is_polar": false, "nearest_neighbours_Å": {"Li–Se": 2.52, "Pa–Se": 2.87, "Rb–Se": 3.45}, "neighbours": {"Rb": "8 Se (2 at 3.45, 4 at 3.61 and 2 at 3.74 Å)", "Li": "4 Se (2 at 2.52 and 2 at 2.54 Å) [LiSe₄ tetrahedron, angles 106 to 120°]", "Pa": "6 Se at 2.87 Å [PaSe₆ octahedron, angles 84 to 96°]", "Se1": "2 Li at 2.54 Å (115° apart), 2 Pa at 2.87 Å and 2 Rb at 3.45 Å", "Se2": "1 Li at 2.52 Å, 2 Pa at 2.87 Å and 3 Rb (2 at 3.61 and 1 at 3.74 Å)"}, "shortest_distances_of_other_pairs_Å": {"Li–Pa": 3.54, "Rb–Li": 3.85}, "lowest_mixture_of_other_formulas": [{"formula": "Rb2Li2PaSe4", "space_group": "C2/m", "share_of_atoms": 0.5, "formation_energy_eV_per_atom": -1.587, "structure_is_from": "Alexandria"}, {"formula": "RbLiPa2Se5", "space_group": "I4/mcm", "share_of_atoms": 0.5, "formation_energy_eV_per_atom": -1.631, "structure_is_from": "Alexandria"}], "energy_above_that_mixture_meV_per_atom": -15}, "structure": {"cell": {"a": 4.272, "b": 14.549, "c": 11.038}, "sites": [["Rb", "4c", 0, 0.259, 0.25], ["Li", "4c", 0, 0.5389, 0.25], ["Pa", "4a", 0, 0, 0], ["Se", "4c", 0, 0.9448, 0.25], ["Se", "8f", 0, 0.374, 0.5525]], "relaxed_in": "r²SCAN+rVV10", "before_relaxation": {"source": "a calculated one from the Open Quantum Materials Database", "space_group": "Cmcm", "cell": {"a": 4.262, "b": 14.986, "c": 11.047}, "sites": [["Rb", "4c", 0, 0.2604, 0.25], ["Li", "4c", 0, 0.5403, 0.25], ["Pa", "4a", 0, 0, 0], ["Se", "4c", 0, 0.9474, 0.25], ["Se", "8f", 0, 0.3764, 0.5495]]}}, "notes_on_the_results": {"notes": ["Through its 4 Se, Li shares edges with 4 Pa, and corners with 2 Li (Li–Se–Li 115°). Through its 6 Se, Pa shares edges with 4 Li and 2 Pa, and corners with 2 Pa (Pa–Se–Pa 148°). That count leaves out Rb.", "The relaxed crystal is itself among the listed phases, one from OQMD.", "Its band edges weren't searched for again with spin–orbit coupling, so its gap with that may be too wide."]}, "run_times": {"relaxation_and_ground_state": ["The learned potential PET-MAD, first guess at the structure, which DFT may not use (12 atoms): 12 s on 4 vCPUs (AMD EPYC).", "r²SCAN+rVV10 single point (12 atoms, 48 k-points, spin-polarised): 2.4 min on 4 vCPUs (Intel Xeon).", "r²SCAN+rVV10 relaxation, 2 runs (12 atoms, spin-polarised): 35 s (81 k-points, 6 steps) and 41 s (120 k-points, 5 steps) on 16 vCPUs (Intel Xeon).", "r²SCAN+rVV10 single point, 15 runs (spin-polarised): from 9 s (12 atoms, 81 k-points, light settings) to 44 s (24 atoms, 72 k-points) on 16 vCPUs (Intel Xeon), summing to 5.9 min.", "r²SCAN+rVV10 single point (12 atoms, 81 k-points, light settings): 14 s on 4 vCPUs (Intel Xeon).", "r²SCAN+rVV10 single point with band energies, 4 runs (24 atoms, spin-polarised): from 18 s (20 k-points, bands at 13 k-points) to 1.9 min (72 k-points, bands at 86 k-points) on 16 vCPUs (Intel Xeon), summing to 4.0 min.", "r²SCAN+rVV10+SOC single point with band energies (24 atoms, 20 k-points, bands at 13 k-points): 2.7 min on 16 vCPUs (Intel Xeon).", "Together these used 3.9 vCPU-hours."]}}